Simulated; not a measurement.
{"series": "Core levels after a step on bare monoclinic ZrO₂(-111): Hf(NMe₂)₄ loses one NMe₂ after another, the first as it arrives from the gas", "what_changes": "the number of ligands already lost", "about": "These values are gathered from the members' own records, and the series may have further members that aren't given here. A pair of members is compared in the methods that have both. The methods disagree on it if two put it in opposite orders, each by more than any stated margin, and it's otherwise too close to tell if one is within that margin. Signs are counted likewise. A percentage is null where the mean size is within the margin. Agreement between methods doesn't show that they're right.", "quantities": [{"quantity": "Hf 4f7/2 binding energy from the clean face's vacuum level, in eV", "methods_and_checks": ["Plane-wave PAW DFT in VASP 6.6.1, as the difference of total energies with and without a core hole, corrected on a surface for the hole's periodic images. Each functional takes the same structure, which r²SCAN+rVV10 in our DFT code relaxed, mostly from a learned potential's proposal. Each element's binding energies are tied to one measured line, so the functionals' agreement on their size shows little, and it's their changes between members that test them. The runs have a frozen core, and on our test molecules r²SCAN's 2p shifts of Al, Si, P and S were on average 6 to 7% larger than all-electron PySCF's, by up to 0.6 eV, and some metals' were off by as large a share or more. A small shift whose initial- and final-state parts nearly cancel can be off by a larger one. A member with unlike atoms of an element gives the sort that its note names. Unless the quantity names an element, that atom can be of another element from one member to the next, as the one that binds comes first. Outside metals each face has its own zero, its vacuum level, so a change of binding energy between faces includes that of their potentials, and spectra wouldn't show it as it stands. Members can differ in their site and coverage, and their own records have the known errors."], "members": [{"member": "0", "note": "4f7/2 of Hf in C6H18HfN3, bonded to 3 N, and to 3 O of the surface; its sort is unchecked against measurements", "r²SCAN": 20.92, "HSE06": 20.9, "PBEsol": 20.62}, {"member": "1", "note": "4f7/2 of Hf in C4H12HfN2, bonded to 2 N, and to 3 O of the surface; its sort is unchecked against measurements", "r²SCAN": 21.75, "HSE06": 21.81, "PBEsol": 21.39}], "agreement": {"margin": 0.1, "all methods": {"on_each_member's_sign": {"agree": 2, "disagree": 0}, "on_each_pair's_order": {"agree": 1, "disagree": 0}}, "HSE06 against r²SCAN": {"on_each_member's_sign": {"agree": 2, "disagree": 0}, "on_each_pair's_order": {"agree": 1, "disagree": 0}, "mean_difference": 0.02, "mean_absolute_difference_as_percent_of_the_mean_size": 0.2, "mean_absolute_difference_in_changes_between_members_as_percent_of_their_mean_size": 9.6}, "PBEsol against r²SCAN": {"on_each_member's_sign": {"agree": 2, "disagree": 0}, "on_each_pair's_order": {"agree": 1, "disagree": 0}, "mean_difference": -0.33, "mean_absolute_difference_as_percent_of_the_mean_size": 1.5, "mean_absolute_difference_in_changes_between_members_as_percent_of_their_mean_size": 7.2}}}, {"quantity": "N 1s binding energy from the clean face's vacuum level, in eV", "methods_and_checks": ["Plane-wave PAW DFT in VASP 6.6.1, as the difference of total energies with and without a core hole, corrected on a surface for the hole's periodic images. Each functional takes the same structure, which r²SCAN+rVV10 in our DFT code relaxed, mostly from a learned potential's proposal. Each element's binding energies are tied to one measured line, so the functionals' agreement on their size shows little, and it's their changes between members that test them. The runs have a frozen core, and on our test molecules r²SCAN's 2p shifts of Al, Si, P and S were on average 6 to 7% larger than all-electron PySCF's, by up to 0.6 eV, and some metals' were off by as large a share or more. A small shift whose initial- and final-state parts nearly cancel can be off by a larger one. A member with unlike atoms of an element gives the sort that its note names. Unless the quantity names an element, that atom can be of another element from one member to the next, as the one that binds comes first. Outside metals each face has its own zero, its vacuum level, so a change of binding energy between faces includes that of their potentials, and spectra wouldn't show it as it stands. Members can differ in their site and coverage, and their own records have the known errors."], "members": [{"member": "0", "note": "1s of N in C2H6N, bonded to 2 C, and to Zr of the surface; its sort is unchecked against measurements", "r²SCAN": 401.95, "HSE06": 401.94, "PBEsol": 402.19}, {"member": "1", "note": "1s of N in C2H6N, bonded to 2 C, and to Zr of the surface; the mean of 1 at 402.06 and 1 at 402.64 in r²SCAN; its sort is unchecked against measurements", "r²SCAN": 402.35, "HSE06": 402.37, "PBEsol": 402.56}], "agreement": {"margin": 0.1, "all methods": {"on_each_member's_sign": {"agree": 2, "disagree": 0}, "on_each_pair's_order": {"agree": 1, "disagree": 0}}, "HSE06 against r²SCAN": {"on_each_member's_sign": {"agree": 2, "disagree": 0}, "on_each_pair's_order": {"agree": 1, "disagree": 0}, "mean_difference": 0.005, "mean_absolute_difference_as_percent_of_the_mean_size": 0.0, "mean_absolute_difference_in_changes_between_members_as_percent_of_their_mean_size": 7.5}, "PBEsol against r²SCAN": {"on_each_member's_sign": {"agree": 2, "disagree": 0}, "on_each_pair's_order": {"agree": 1, "disagree": 0}, "mean_difference": 0.225, "mean_absolute_difference_as_percent_of_the_mean_size": 0.1, "mean_absolute_difference_in_changes_between_members_as_percent_of_their_mean_size": 7.5}}}, {"quantity": "C 1s binding energy from the clean face's vacuum level, in eV", "methods_and_checks": ["Plane-wave PAW DFT in VASP 6.6.1, as the difference of total energies with and without a core hole, corrected on a surface for the hole's periodic images. Each functional takes the same structure, which r²SCAN+rVV10 in our DFT code relaxed, mostly from a learned potential's proposal. Each element's binding energies are tied to one measured line, so the functionals' agreement on their size shows little, and it's their changes between members that test them. The runs have a frozen core, and on our test molecules r²SCAN's 2p shifts of Al, Si, P and S were on average 6 to 7% larger than all-electron PySCF's, by up to 0.6 eV, and some metals' were off by as large a share or more. A small shift whose initial- and final-state parts nearly cancel can be off by a larger one. A member with unlike atoms of an element gives the sort that its note names. Unless the quantity names an element, that atom can be of another element from one member to the next, as the one that binds comes first. Outside metals each face has its own zero, its vacuum level, so a change of binding energy between faces includes that of their potentials, and spectra wouldn't show it as it stands. Members can differ in their site and coverage, and their own records have the known errors."], "members": [{"member": "0", "note": "1s of C in C6H18HfN3, bonded to 3 H and N; its sort is unchecked against measurements", "r²SCAN": 290.79, "HSE06": 290.8, "PBEsol": 290.79}, {"member": "1", "note": "1s of C in C2H6N, bonded to 3 H and N; the mean of 3 at 290.20 and 1 at 291.09 in r²SCAN; its sort is unchecked against measurements", "r²SCAN": 290.42, "HSE06": 290.44, "PBEsol": 290.41}], "agreement": {"margin": 0.1, "all methods": {"on_each_member's_sign": {"agree": 2, "disagree": 0}, "on_each_pair's_order": {"agree": 1, "disagree": 0}}, "HSE06 against r²SCAN": {"on_each_member's_sign": {"agree": 2, "disagree": 0}, "on_each_pair's_order": {"agree": 1, "disagree": 0}, "mean_difference": 0.015, "mean_absolute_difference_as_percent_of_the_mean_size": 0.0, "mean_absolute_difference_in_changes_between_members_as_percent_of_their_mean_size": 2.7}, "PBEsol against r²SCAN": {"on_each_member's_sign": {"agree": 2, "disagree": 0}, "on_each_pair's_order": {"agree": 1, "disagree": 0}, "mean_difference": -0.005, "mean_absolute_difference_as_percent_of_the_mean_size": 0.0, "mean_absolute_difference_in_changes_between_members_as_percent_of_their_mean_size": 2.7}}}, {"quantity": "shift from the substrate's own line, of a surface atom that the species has changed, in eV", "methods_and_checks": ["Plane-wave PAW DFT in VASP 6.6.1, as the difference of total energies with and without a core hole, corrected on a surface for the hole's periodic images. Each functional takes the same structure, which r²SCAN+rVV10 in our DFT code relaxed, mostly from a learned potential's proposal. Each element's binding energies are tied to one measured line, so the functionals' agreement on their size shows little, and it's their changes between members that test them. The runs have a frozen core, and on our test molecules r²SCAN's 2p shifts of Al, Si, P and S were on average 6 to 7% larger than all-electron PySCF's, by up to 0.6 eV, and some metals' were off by as large a share or more. A small shift whose initial- and final-state parts nearly cancel can be off by a larger one. A member with unlike atoms of an element gives the sort that its note names. Unless the quantity names an element, that atom can be of another element from one member to the next, as the one that binds comes first. Outside metals each face has its own zero, its vacuum level, so a change of binding energy between faces includes that of their potentials, and spectra wouldn't show it as it stands. Members can differ in their site and coverage, and their own records have the known errors."], "members": [{"member": "0", "note": "1s of surface O bonded to 2 Zr, and to Hf of the species; its sort is unchecked against measurements", "r²SCAN": -0.13, "HSE06": -0.15, "PBEsol": -0.12}, {"member": "1", "note": "1s of surface O bonded to 3 Zr, and to Hf of the species; the mean of 1 at 0.41 and 1 at 0.85 in r²SCAN; its sort is unchecked against measurements", "r²SCAN": 0.63, "HSE06": 0.66, "PBEsol": 0.59}], "agreement": {"margin": 0.1, "all methods": {"on_each_member's_sign": {"agree": 2, "disagree": 0}, "on_each_pair's_order": {"agree": 1, "disagree": 0}}, "HSE06 against r²SCAN": {"on_each_member's_sign": {"agree": 2, "disagree": 0}, "on_each_pair's_order": {"agree": 1, "disagree": 0}, "mean_difference": 0.005, "mean_absolute_difference_as_percent_of_the_mean_size": 6.6, "mean_absolute_difference_in_changes_between_members_as_percent_of_their_mean_size": 6.6}, "PBEsol against r²SCAN": {"on_each_member's_sign": {"agree": 2, "disagree": 0}, "on_each_pair's_order": {"agree": 1, "disagree": 0}, "mean_difference": -0.015, "mean_absolute_difference_as_percent_of_the_mean_size": 6.6, "mean_absolute_difference_in_changes_between_members_as_percent_of_their_mean_size": 6.6}}}]}